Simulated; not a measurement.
{"formula": "Ti6Pd7Al16", "space_group": "Fm-3m", "property": "phonon spectrum", "method": {"name": "harmonic phonons by finite displacements in r²SCAN", "program": "The DFT code for the forces and phonopy 4.13 for the interpolation, with our own scripts for the force constants and sums", "known_error": "In our tests on crystals that r²SCAN makes metals without moments, the entropy at 298 K was typically 2% from the measured one and at worst 13% too low (13 crystals), the highest optical frequency at Γ, without any longitudinal shift, typically 4% and at worst 14% (14), and the zone's boundary wasn't tested."}, "notes": ["The force constants are from frozen waves at 3 distinct wavevectors, on a superlattice that is at least 17 Å across. The softest waves were calculated again with more k-points.", "The electrons are smeared by 0.15 eV, which weakens any anomaly that comes from the Fermi surface.", "The sums over the modes are given whether or not the crystal survives to each temperature, and leave out anharmonicity, thermal expansion and the electrons' part.", "The k-points can move a metal's low modes far: in our tests a denser mesh raised one by half in one metal, and made a large imaginary one real in another.", "An instability that the Fermi surface causes between the calculated wavevectors could be missed, as could a weak one to a uniform strain.", "The Debye temperature is that of a Debye spectrum with the same mean frequency, and can lie far from the usual one, which rests on the sound waves.", "The dispersion's lines are in the reciprocal axes of the conventional cell, and run from Γ up to the wave that doubles the primitive cell. A point with * is interpolated, which is least sure for the lowest branches, and can make a real mode imaginary."], "structure": {"cell": {"a": 12.151}, "sites": [["Ti", "24e", 0.3252, 0, 0], ["Pd", "4a", 0, 0, 0], ["Pd", "24d", 0, 0.25, 0.25], ["Al", "32f", 0.1203, 0.1203, 0.1203], ["Al", "32f", 0.338, 0.338, 0.338]], "relaxed_in": "r²SCAN", "starting_structure": "a calculated one from the Materials Project"}, "values": {"has_imaginary_modes": false, "highest_frequency_cm-1": 408, "optical_frequencies_at_gamma_cm-1": [59, 59, 78, 78, 78, 90, 90, 90, 114, 114, 114, 140, 140, 140, 144, 144, 144, 144, 144, 156, 156, 156, 163, 163, 163, 166, 177, 177, 177, 179, 196, 196, 198, 198, 198, 224, 224, 224, 228, 229, 229, 229, 236, 236, 236, 247, 249, 249, 249, 251, 251, 256, 256, 256, 280, 280, 280, 285, 285, 285, 299, 299, 299, 313, 313, 313, 323, 365, 365, 365, 373, 373, 373, 379, 379, 383, 397, 397, 397, 397, 397, 397, 397, 397], "frequencies_at_zone_boundary_cm-1": {"X": [34, 78, 84, 84, 92, 92, 97, 101, 101, 111, 118, 118, 119, 119, 123, 128, 134, 134, 136, 137, 145, 145, 145, 147, 147, 149, 155, 155, 156, 156, 167, 167, 191, 191, 205, 209, 211, 211, 217, 219, 222, 222, 225, 225, 227, 228, 228, 232, 243, 243, 248, 254, 255, 258, 270, 270, 270, 277, 284, 287, 290, 290, 293, 293, 295, 295, 307, 307, 318, 338, 352, 355, 364, 364, 364, 364, 366, 386, 387, 389, 391, 398, 398, 402, 404, 404, 407], "L": [38, 38, 71, 71, 74, 74, 92, 105, 112, 112, 116, 116, 120, 120, 127, 132, 139, 139, 140, 140, 142, 142, 147, 148, 151, 151, 153, 153, 161, 163, 163, 175, 190, 203, 203, 204, 209, 209, 218, 218, 219, 222, 222, 227, 227, 230, 233, 233, 241, 241, 256, 258, 262, 262, 264, 267, 267, 276, 283, 284, 284, 286, 290, 290, 297, 297, 309, 309, 311, 345, 351, 362, 362, 363, 363, 370, 370, 387, 387, 390, 390, 395, 399, 399, 401, 401, 408]}, "dispersion_cm-1": {"(ζ, 0, 0)": {"ζ = 0": [0, 0, 0, 59, 59, 78, 78, 78, 90, 90, 90, 114, 114, 114, 139, 139, 139, 144, 144, 144, 144, 144, 156, 156, 156, 163, 163, 163, 166, 177, 177, 177, 179, 196, 196, 198, 198, 198, 224, 224, 224, 228, 229, 229, 229, 236, 236, 236, 247, 249, 249, 249, 251, 251, 256, 256, 256, 280, 280, 280, 285, 285, 285, 299, 299, 299, 313, 313, 313, 323, 365, 365, 365, 373, 373, 373, 379, 379, 383, 397, 397, 397, 397, 397, 397, 397, 397], "ζ = 1/2*": [45, 53, 53, 56, 80, 86, 86, 88, 97, 97, 106, 115, 115, 119, 135, 136, 139, 139, 140, 141, 141, 146, 147, 152, 152, 154, 158, 158, 159, 168, 168, 176, 191, 192, 202, 205, 207, 207, 220, 220, 221, 223, 225, 225, 226, 231, 236, 236, 248, 248, 248, 249, 253, 257, 263, 263, 271, 273, 286, 286, 286, 287, 288, 288, 298, 298, 310, 310, 315, 332, 359, 365, 365, 366, 369, 369, 369, 384, 384, 391, 395, 397, 397, 400, 401, 401, 404], "ζ = 1": [34, 78, 84, 84, 92, 92, 97, 101, 101, 111, 118, 118, 119, 119, 123, 128, 134, 134, 136, 137, 145, 145, 145, 147, 147, 149, 155, 155, 156, 156, 167, 167, 191, 191, 205, 209, 211, 211, 217, 219, 222, 222, 225, 225, 227, 228, 228, 232, 243, 243, 248, 254, 255, 258, 270, 270, 270, 277, 284, 287, 290, 290, 293, 293, 295, 295, 307, 307, 318, 338, 352, 355, 364, 364, 364, 364, 366, 386, 387, 389, 391, 398, 398, 402, 404, 404, 407]}, "(ζ, ζ, 0)": {"ζ = 0": [0, 0, 0, 59, 59, 78, 78, 78, 90, 90, 90, 114, 114, 114, 139, 139, 139, 144, 144, 144, 144, 144, 156, 156, 156, 163, 163, 163, 166, 177, 177, 177, 179, 196, 196, 198, 198, 198, 224, 224, 224, 228, 229, 229, 229, 236, 236, 236, 247, 249, 249, 249, 251, 251, 256, 256, 256, 280, 280, 280, 285, 285, 285, 299, 299, 299, 313, 313, 313, 323, 365, 365, 365, 373, 373, 373, 379, 379, 383, 397, 397, 397, 397, 397, 397, 397, 397], "ζ = 1/2*": [38, 51, 60, 72, 88, 89, 92, 95, 105, 106, 112, 117, 119, 123, 128, 133, 135, 136, 140, 141, 142, 143, 146, 150, 151, 152, 152, 156, 160, 161, 164, 179, 188, 197, 202, 203, 210, 211, 217, 219, 219, 224, 224, 226, 228, 228, 231, 236, 241, 243, 250, 256, 258, 260, 264, 269, 273, 273, 283, 283, 283, 290, 290, 292, 295, 298, 304, 309, 315, 340, 356, 360, 364, 365, 365, 365, 369, 384, 389, 391, 393, 394, 399, 400, 400, 402, 407], "ζ = 1": [34, 78, 84, 84, 92, 92, 97, 101, 101, 111, 118, 118, 119, 119, 123, 128, 134, 134, 136, 137, 145, 145, 145, 147, 147, 149, 155, 155, 156, 156, 167, 167, 191, 191, 205, 209, 211, 211, 217, 219, 222, 222, 225, 225, 227, 228, 228, 232, 243, 243, 248, 254, 255, 258, 270, 270, 270, 277, 284, 287, 290, 290, 293, 293, 295, 295, 307, 307, 318, 338, 352, 355, 364, 364, 364, 364, 366, 386, 387, 389, 391, 398, 398, 402, 404, 404, 407]}, "(ζ, ζ, ζ)": {"ζ = 0": [0, 0, 0, 59, 59, 78, 78, 78, 90, 90, 90, 114, 114, 114, 139, 139, 139, 144, 144, 144, 144, 144, 156, 156, 156, 163, 163, 163, 166, 177, 177, 177, 179, 196, 196, 198, 198, 198, 224, 224, 224, 228, 229, 229, 229, 236, 236, 236, 247, 249, 249, 249, 251, 251, 256, 256, 256, 280, 280, 280, 285, 285, 285, 299, 299, 299, 313, 313, 313, 323, 365, 365, 365, 373, 373, 373, 379, 379, 383, 397, 397, 397, 397, 397, 397, 397, 397], "ζ = 1/4*": [41, 41, 49, 49, 76, 82, 82, 84, 99, 99, 101, 111, 119, 119, 135, 138, 138, 142, 142, 142, 143, 143, 148, 153, 153, 153, 158, 158, 160, 170, 170, 177, 191, 199, 199, 201, 206, 206, 219, 219, 222, 225, 225, 229, 229, 229, 230, 234, 247, 247, 252, 256, 257, 258, 258, 261, 261, 279, 283, 283, 285, 288, 288, 290, 297, 297, 311, 311, 312, 332, 362, 362, 366, 368, 369, 369, 372, 383, 383, 394, 394, 396, 398, 398, 399, 399, 404], "ζ = 1/2": [38, 38, 71, 71, 74, 74, 92, 105, 112, 112, 116, 116, 120, 120, 127, 132, 139, 139, 140, 140, 142, 142, 147, 148, 151, 151, 153, 153, 161, 163, 163, 175, 190, 203, 203, 204, 209, 209, 218, 218, 219, 222, 222, 227, 227, 230, 233, 233, 241, 241, 256, 258, 262, 262, 264, 267, 267, 276, 283, 284, 284, 286, 290, 290, 297, 297, 309, 309, 311, 345, 351, 362, 362, 363, 363, 370, 370, 387, 387, 390, 390, 395, 399, 399, 401, 401, 408]}}, "density_of_states": {"bin_width_cm-1": 25, "percent_of_modes": [0, 2, 2, 5, 7, 12, 8, 3, 10, 8, 8, 10, 3, 1, 8, 8, 4]}, "mean_frequency_cm-1": 231, "mean_frequency_by_element_cm-1": {"Ti": 184, "Pd": 144, "Al": 286}, "debye_temperature_of_the_mean_frequency_K": 443, "widest_gap_cm-1": 0, "zero_point_energy_meV_per_atom": 42.9, "vibrational_free_energy_meV_per_atom": {"50 K": 43, "100 K": 40, "200 K": 27, "298 K": 4, "600 K": -108, "1000 K": -314}, "vibrational_entropy_J_per_K_mol_atoms": {"50 K": 1.9, "100 K": 7.2, "200 K": 18.2, "298 K": 26.6, "600 K": 43.0, "1000 K": 55.5}, "isochoric_heat_capacity_J_per_K_mol_atoms": {"50 K": 4.2, "100 K": 11.7, "200 K": 19.5, "298 K": 22.2, "600 K": 24.2, "1000 K": 24.7}, "isochoric_specific_heat_at_298_K_J_per_g_K": 0.44, "mean_on_site_force_constant_N_per_m": {"Ti": 114, "Pd": 157, "Al": 141}, "rms_displacement_along_one_axis_at_298_K_Å": {"Ti": 0.113, "Pd": 0.074, "Al": 0.077}, "rms_displacement_along_one_axis_at_0_K_Å": {"Ti": 0.051, "Pd": 0.036, "Al": 0.05}}, "ground_state": {"method": "r²SCAN", "program": "dft", "energy_above_hull_meV_per_atom": 16, "magnetic_order": "none"}, "notes_on_the_results": {"notes": ["The zone's boundary is listed only where a wave doubles the cell. The softest mode there has 81% of its kinetic energy on Ti and 15% on Pd, and moves the atoms mostly across the wavevector. Ti moves furthest.", "The spectrum has no gap wider than 6 cm⁻¹."]}, "run_times": {"this_property": ["r²SCAN single point, 37 runs: from 12 s (29 atoms, 6×6×6 k-mesh) to 7.9 min (58 atoms, 256 k-points) on 16 vCPUs, summing to 1.9 h.", "phonopy, phonon spectrum and thermal properties from given force constants (29 atoms): 2 s on 4 vCPUs (AMD EPYC).", "phonopy, phonon density of states from given force constants (29 atoms): 2 s on 4 vCPUs (AMD EPYC).", "phonopy, phonon dispersion from given force constants (29 atoms): 2 s on 4 vCPUs (AMD EPYC).", "Together these used 31 vCPU-hours."]}}